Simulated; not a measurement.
{"reaction": "SnH3(SiH3) → SnH2 + SiH4", "what": "Reductive elimination of H–SiH3 from trihydrido(silyl)tin, in the gas", "ligands": {"SiH3": "silyl"}, "about": "Each species is calculated as one uncharged molecule in vacuum, in its lowest form found, whatever its form in a real solid, liquid or vapour. Molecules are chosen to fill series, and some have never been made.", "series": ["Reductive elimination of H–SiH3 from MH3(SiH3), in the gas", "Reductive elimination of H–X from SnH3X, in the gas"], "method": {"program": "The DFT code, in Gaussian basis sets, with all electrons and scalar relativity (X2C).", "structures": "Shapes, conformers and spins were searched with the learned potential OrbMol-v2. The lowest few of each spin were then relaxed in PBE0-D3(BJ), which also gave the harmonic vibrations. That used x2c-TZVPPall on C and H, and the energies' basis on other atoms.", "energies": "Single points on those structures, each with a search for lower electronic states, in x2c-TZVPPall (quadruple zeta from K on) with added diffuse functions, and with no counterpoise correction. Open shells are unrestricted, and so is a singlet where that lowers it. Each species has the spin that is lowest in ωB97M-V, which is the main method. ωB97M(2) is a double hybrid.", "CCSD(T)": "On restricted Hartree–Fock orbitals, in x2c-TZVPPall, plus MP2's change on going to x2c-QZVPPall with added diffuse functions. Hf to Hg instead have cc-pwCVTZ-PP and cc-pwCVQZ-PP, with core potentials. The valence is correlated, with any shells just under it, and the rest is frozen. It isn't extrapolated to a complete basis.", "thermal_terms": "An ideal gas at 1 bar, of rigid rotors with PBE0-D3(BJ)'s unscaled harmonic vibrations. The entropy of modes under about 100 cm⁻¹ is damped by Grimme's formula. Only one conformer counts, so entropies and free energies of floppy molecules are rough. All the methods share these terms, and the spin–orbit shift.", "charges_and_bond_orders": "Intrinsic charges and spin populations come from the DFT code's own form of intrinsic atomic orbitals, and bond orders are Wiberg–Mayer indices in similar orbitals.", "spin_orbit_coupling": "Its shift is that of self-consistent two-component PBE0, in a triple-zeta basis with spin–orbit core potentials on heavy atoms. A light degenerate radical has its first-order lowering instead, and a free F, Cl or Br atom has its hydride's shift plus that lowering (an atom's from the DFT code's built-in PBE atom)."}, "check_against_measurements": "This reaction counts as unchecked, as the check had too few cases like it. On 16 measured enthalpies of reductive elimination (of H2, CH4, SiH4 or a halogen, mostly from groups 13 and 14), ωB97M-V is off by a mean of 11 kJ/mol (3.7%), and passes the marks that were set beforehand.", "check_of_the_search": "Of 139 random reactions that were searched again, with 2.5 times the effort and other random starts, 0 of 263 species and 2 of 32 saddles came out over 4 kJ/mol lower. The largest fall in a barrier was 41 kJ/mol (13%). The reaction enthalpies moved by a mean of 0.1 kJ/mol (0.04%). That leaves out 1 whose repeat hadn't ended.", "products_less_reactants": {"enthalpy_at_298_K_kJ_per_mol": {"ωB97M-V": 97.4, "PBE0-D3(BJ)": 111.8, "r²SCAN-D4": 109.9, "ωB97M(2)": 100.0, "CCSD(T)": 93.3}, "agreement": "The 5 values agree on its sign. They span 19 kJ/mol, or 19% of ωB97M-V's.", "its_parts_kJ_per_mol": {"ωB97M-V electronic energy": 104.7, "spin–orbit shift": -1.1, "PBE0-D3(BJ) zero-point energy": -9.6, "heating to 298 K": 3.3}, "PBE0-D3(BJ)_entropy_at_298_K_J_per_mol_K": 129, "ωB97M-V_Gibbs_energy_at_1_bar_kJ_per_mol": {"298 K": 59, "500 K": 33, "700 K": 8}, "D3(BJ)_dispersion's_part_of_PBE0's_value_kJ_per_mol": 6.2}, "barrier": {"path": "One step, in the reactant's spin, in which a hydrogen moves from the centre to the ligand, which leaves. No other mechanism was searched, and one may be faster.", "search": "It's the lowest found in 16 tries with the learned potential OrbMol-v2, refined in PBE0-D3(BJ). It was followed downhill to both sides in PBE0-D3(BJ) too.", "check_against_measurements": "This reaction counts as unchecked, as the check had too few cases like it. A check on 9 measured activation energies (of β-hydride elimination from alkyls of B, Al and Ga, and of the decay of SiH4, Si2H6 and GeH4) missed its marks, as only 5 gave a saddle in PBE0. With ωB97M-V added for such saddles, 9 of the same cases give one, and ωB97M-V is off by a mean of 10 kJ/mol (6.3%), and most on Si2H6, whose saddle lies under its products. Its changes between like molecules are 83% off, and too few are clear for a verdict.", "from_the_separate_reactants_to_the_saddle_without_tunnelling": {"enthalpy_at_298_K_kJ_per_mol": {"ωB97M-V": 143.0, "PBE0-D3(BJ)": 135.2, "r²SCAN-D4": 128.3, "ωB97M(2)": 146.0, "CCSD(T)": 138.4}, "agreement": "The 5 values agree on its sign. They span 18 kJ/mol, or 12% of ωB97M-V's.", "its_parts_kJ_per_mol": {"ωB97M-V electronic energy": 147.8, "spin–orbit shift": -0.1, "PBE0-D3(BJ) zero-point energy": -3.4, "heating to 298 K": -1.3}, "PBE0-D3(BJ)_entropy_at_298_K_J_per_mol_K": 3, "ωB97M-V_Gibbs_energy_at_1_bar_kJ_per_mol": {"298 K": 142, "500 K": 142, "700 K": 143}, "D3(BJ)_dispersion's_part_of_PBE0's_value_kJ_per_mol": -0.5}, "saddle_in_PBE0-D3(BJ)": {"imaginary_wavenumber_cm⁻¹": 419, "breaking": [{"bond": "Sn–H", "length_Å": 1.906, "order": 0.62}, {"bond": "Sn–Si", "length_Å": 2.609, "order": 0.72}], "forming": [{"bond": "Si–H", "length_Å": 1.804, "order": 0.34}], "moving_hydrogen's_intrinsic_charge_e": -0.07, "centre's_intrinsic_charge_e": 0.21, "atoms_Å": "Sn 0.000 0.000 0.000; H -0.499 1.422 -0.832; H -1.553 0.187 1.089; H 0.941 0.550 1.333; Si -2.028 -1.501 0.664; H -1.718 -2.853 0.114; H -2.257 -1.694 2.117; H -3.227 -0.991 -0.042"}}, "rates": {"method": "Transition-state theory for this one path, with no tunnelling or recrossing. It's capped where the step or its reverse would outrun the collisions of hard spheres 5 Å across. It's the forward rate alone, in the high-pressure limit, so a small molecule at a reactor's pressure can be far slower, and a surface far faster. The rates aren't checked against measurements, and an error of 10 kJ/mol changes one 8-fold at 300 °C. The methods share their entropies, whose error can be tenfold too, and isn't in the spread.", "200 °C": {"log10_of_the_rate_per_s": {"ωB97M-V": -2.7, "PBE0-D3(BJ)": -1.9, "r²SCAN-D4": -1.1, "ωB97M(2)": -3.1, "CCSD(T)": -2.2}, "spread_across_methods_in_powers_of_ten": 2.0, "in_ωB97M-V": {"set_by": "the saddle", "ΔH_kJ_per_mol": 141, "log10_of_the_prefactor_of_exp(−ΔH/RT)_per_s": 12.9}}, "300 °C": {"log10_of_the_rate_per_s": {"ωB97M-V": 0.1, "PBE0-D3(BJ)": 0.8, "r²SCAN-D4": 1.4, "ωB97M(2)": -0.2, "CCSD(T)": 0.5}, "spread_across_methods_in_powers_of_ten": 1.6, "in_ωB97M-V": {"set_by": "the saddle", "ΔH_kJ_per_mol": 141, "log10_of_the_prefactor_of_exp(−ΔH/RT)_per_s": 12.9}}, "400 °C": {"log10_of_the_rate_per_s": {"ωB97M-V": 2.0, "PBE0-D3(BJ)": 2.6, "r²SCAN-D4": 3.2, "ωB97M(2)": 1.8, "CCSD(T)": 2.4}, "spread_across_methods_in_powers_of_ten": 1.4, "in_ωB97M-V": {"set_by": "the saddle", "ΔH_kJ_per_mol": 140, "log10_of_the_prefactor_of_exp(−ΔH/RT)_per_s": 12.9}}}, "species": [{"species": "SnH3(SiH3)", "name": "trihydrido(silyl)tin", "formula": "H6SiSn", "spin": "singlet", "starts_relaxed": {"by the learned potential": 16, "by DFT, until clearly higher": 4}, "in_PBE0-D3(BJ)": {"bonds_to_the_centre": [{"ligand": "H", "count": 3, "distances_Å": {"Sn–H": 1.709}, "bond_order": 0.96, "relaxed_force_constant_N_per_m": 217, "ligand's_intrinsic_charge_e": -0.13}, {"ligand": "SiH3", "count": 1, "distances_Å": {"Sn–Si": 2.561}, "bond_order": 0.99, "relaxed_force_constant_N_per_m": 139, "ligand's_intrinsic_charge_e": -0.04}], "angles_degrees": {"H–Sn–H": [108], "H–Sn–Si": [111]}, "centre's_charge_e": {"intrinsic": 0.43, "Bader": 1.07}, "dipole_moment_D": 0.25, "highest_filled_level_eV": -8.0, "orbital_gap_eV": 7.64, "zero_point_energy_kJ_per_mol": 116.2, "entropy_at_298_K_J_per_mol_K": 306, "strongest_harmonic_infrared_bands_[cm⁻¹,km/mol]": [[666, 337], [730, 85], [862, 206], [1934, 434], [2224, 168]], "atoms_Å": "Sn 0.000 0.000 0.000; H -0.602 1.439 -0.699; H 0.334 0.305 1.649; H 1.468 -0.399 -0.778; Si -1.699 -1.902 -0.242; H -1.157 -3.151 0.353; H -2.964 -1.552 0.454; H -1.995 -2.145 -1.677"}}, {"species": "SnH2", "name": "tin dihydride", "formula": "H2Sn", "spin": "singlet", "spins_tried": ["singlet", "triplet"], "starts_relaxed": {"by the learned potential": 18, "by DFT, until clearly higher": 6}, "in_PBE0-D3(BJ)": {"bonds_to_the_centre": [{"ligand": "H", "count": 2, "distances_Å": {"Sn–H": 1.774}, "bond_order": 0.97, "relaxed_force_constant_N_per_m": 176, "ligand's_intrinsic_charge_e": -0.16}], "angles_degrees": {"H–Sn–H": [91]}, "centre's_charge_e": {"intrinsic": 0.32, "Bader": 0.84}, "dipole_moment_D": 0.67, "highest_filled_level_eV": -6.62, "orbital_gap_eV": 3.63, "zero_point_energy_kJ_per_mol": 25.4, "entropy_at_298_K_J_per_mol_K": 230, "strongest_harmonic_infrared_bands_[cm⁻¹,km/mol]": [[786, 76], [1730, 846]], "atoms_Å": "Sn 0.000 0.000 0.000; H 1.169 0.105 -1.330; H 1.075 -1.102 0.882"}}, {"species": "SiH4", "name": "silane", "formula": "H4Si", "smiles": "[SiH4]", "spin": "singlet"}], "run_times": ["search over shapes, conformers and spins, with the learned potential OrbMol-v2, 3 runs (3 to 8 atoms): 10 to 26 s each on 4 vCPUs (AMD EPYC).", "PBE0-D3(BJ) relaxations and vibrations, in the DFT code, 3 runs (3 to 8 atoms): 10 to 181 s each on 4 vCPUs (AMD EPYC).", "single points in four functionals, with PBE0's charges and bond orders, in the DFT code, 4 runs (3 to 8 atoms): 12 to 48 s each on 4 vCPUs (AMD EPYC).", "PBE0 single points without and with spin–orbit coupling, in the DFT code, 4 runs (3 to 8 atoms): 2 to 9 s each on 4 vCPUs (AMD EPYC).", "CCSD(T) in a triple-zeta basis, and MP2 in a quadruple-zeta one, in the DFT code, 2 runs (8 atoms): 13 to 22 s each on 8 vCPUs (AMD EPYC).", "CCSD(T) in a triple-zeta basis, and MP2 in a quadruple-zeta one, in the DFT code, 2 runs (3 to 5 atoms): 5 to 6 s each on 4 vCPUs (AMD EPYC).", "search for the saddle point, with the learned potential OrbMol-v2 (8 atoms): 79 s on 4 vCPUs (AMD EPYC).", "PBE0-D3(BJ) saddle search and vibrations, in the DFT code (8 atoms): 157 s on 4 vCPUs (AMD EPYC)."]}